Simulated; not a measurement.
{"material": "amorphous SiO₂/largely crystalline HfO₂ with an oxide layer of 50% In and 50% La, at 10.9×10¹⁴ cations/cm²", "family": "thinner and thicker dipole layers between amorphous silica and largely crystalline hafnia", "design": {"dopant": "In", "codopant": "La", "share": 50, "cations": 12}, "added_cations_1e14_per_cm2": {"In": 5.44, "La": 5.44}, "method": "Learned potentials made this structure. NEP89 quenched the two films, and PET-MAD relaxed them, and then, with every mass set to 25 u, melted the middle of the stack at 5000 K, held it at 3200 K for 4.5 ps, cooled it to 1400 K in 9 ps and then to 100 K, and relaxed it. r²SCAN at 500 eV (PAW, Γ point, dipole correction) then relaxed it for up to 12 steps, towards 0.12 eV/Å. Atoms tagged 0 stayed where the potentials put them, and those tagged 2 moved as one body. The undoped stacks' and crystalline oxides' values were calculated beforehand in the DFT code, with the same PAW files. A threshold shift is the vacuum step of a blank, which is the same stack with a layer of HfO₂, less this stack's. The blank's layer has as many cations as this one. What HSE06 adds to the blank is taken from a blank with eight. No cell was tested for whether bonds still join the silica to the hafnia.", "check_against_measurements": "At this dose the method failed its check. With La, Al and Y, mean shifts from the blank were 0.37 V off, where predicting no shift gives 0.29, though the three came out in the measured order. From the stack with no layer, which wasn't the check's zero, they were 0.20 V off. The measured values were interpolated or scaled from other doses, and the other elements and quantities are unchecked at this one. No measured shift was compared for In. Measured with La alone, in other stacks: −55 mV for each 10¹⁴/cm² (Suarez-Segovia et al., IEEE Electron Device Letters), and −0.35 V from a cap of unknown dose (Sato et al., VLSI Symposium 2008).", "limits": "There is no silicon channel, gate metal or fixed charge, and the layer was put at the interface by hand. The potentials have no explicit long-range electrostatics. PET-MAD's energies favour large dipoles more than r²SCAN's do, so it probably exaggerates differences between layers. The slab's free faces can set its gap. The melt's height is fixed by an assumed volume for each oxide, which the added thickness mostly repeats.", "note": "This is one small glass. Its step scatters from glass to glass by 0.6 to 1.2 V, depending on the layer, so only the mean of many is a prediction. A state's shares are as the DFT code divides it among the atoms, and another division would give other shares.", "zero_of_the_shifts": "The blank only adds HfO₂ to HfO₂, which should shift nothing, yet its vacuum step lies 0.41 ± 0.05 V from that of the stack with no layer, for an unknown cause. So the zero of these shifts is unsure by about that much, and those from the blank were mostly more negative than the measured ones.", "threshold_shift_of_all_cells_V": {"mean": -0.712, "standard_error": 0.066, "cells": 126, "mean_from_the_stack_with_no_layer": -0.309}, "r2SCAN": {"vacuum_step_hafnia_less_silica_eV": 0.587, "slab_gap_eV": 3.123, "highest_filled_state_shares": {"Si": 0.0, "O": 0.91, "Hf": 0.02, "La": 0.06, "In": 0.0}, "lowest_empty_state_shares": {"Si": 0.05, "O": 0.56, "Hf": 0.02, "La": 0.02, "In": 0.34}, "threshold_shift_V": -1.327, "largest_force_left_eV_per_angstrom": 0.264, "dopants": {"In": {"effective_coordination_number": 4.42, "oxygen_bond_angstrom": 2.114, "share_of_its_oxygens_on_Si": 0.61, "share_of_its_oxygens_on_Hf": 0.43}, "La": {"effective_coordination_number": 6.06, "oxygen_bond_angstrom": 2.459, "share_of_its_oxygens_on_Si": 0.55, "share_of_its_oxygens_on_Hf": 0.42}}, "Si_O_Si_bridges": 39, "oxygens_on_one_Si": 19, "O_O_bonds": 0}, "structure_from_the_learned_potentials": {"cell_angstrom": [10.5, 10.5, 32.0], "elements": "Si O O Si Si Si Si O O Si Si O Si O O O O O O Si O O Si O O O O Si O Si O Si O O O O O O Si O O O Si O Si O Si Si O Si O Si Si O O Si O O O O O O O Si O Si O O O O O O O O O O Hf O O O O O O Hf Hf O Hf Hf Hf Hf O Hf O O Hf Hf Hf O O O O O O Hf Hf O O O O O O O Hf O O Hf O O O O O Hf O Hf O O O O O O O Hf O Hf O Hf Hf O O O Hf O Hf Hf O O La La In O O O O O O O O O O O O In La O In In La In O La O In O La", "tags": "111001111100101010001101100110101000101010111000011100101001101101110101111211211211111112111211211121221121112122111221211122121221121121112211111111111111111111111111111111", "positions_angstrom": [[7.875, 0.976, 15.76], [4.037, 4.122, 11.001], [4.388, 6.525, 11.794], [3.596, 3.694, 6.802], [5.059, 10.08, 8.622], [8.672, 4.545, 12.013], [3.391, 5.284, 11.92], [1.278, 10.299, 14.138], [9.224, 1.782, 15.191], [1.536, 9.534, 12.775], [6.963, 6.134, 8.389], [6.933, 4.547, 8.68], [9.397, 9.599, 11.172], [4.485, 0.013, 5.411], [7.687, 5.702, 11.233], [4.47, 0.942, 7.925], [2.063, 10.403, 11.505], [0.477, 1.61, 8.069], [4.698, 9.013, 7.474], [1.615, 8.083, 7.26], [5.511, 3.294, 13.564], [10.417, 5.922, 9.488], [4.222, 6.594, 6.754], [10.169, 4.288, 11.436], [7.859, 3.35, 11.028], [10.227, 4.294, 7.411], [6.672, 10.283, 8.788], [4.212, 3.592, 14.466], [4.592, 0.134, 12.244], [5.058, 1.201, 6.408], [8.371, 3.431, 13.31], [3.952, 9.093, 6.01], [10.064, 10.375, 9.914], [4.401, 7.62, 5.474], [2.312, 8.982, 6.051], [0.42, 6.954, 7.188], [2.523, 8.305, 13.066], [8.428, 6.353, 7.686], [4.22, 3.072, 9.806], [5.656, 6.439, 7.497], [0.032, 8.924, 12.324], [4.059, 3.789, 8.349], [3.541, 0.345, 11.01], [3.359, 1.771, 10.286], [7.184, 3.232, 9.579], [4.502, 2.638, 5.958], [7.608, 0.792, 7.889], [0.862, 3.185, 7.886], [8.03, 2.126, 8.761], [7.682, 6.98, 16.64], [0.676, 3.628, 17.125], [0.748, 4.856, 10.394], [9.959, 5.845, 7.927], [2.048, 3.235, 6.785], [8.831, 8.15, 10.698], [10.395, 0.1, 8.322], [6.709, 7.236, 9.541], [1.39, 3.783, 9.312], [3.802, 5.15, 6.153], [4.196, 9.765, 9.946], [3.481, 4.841, 13.541], [8.996, 0.065, 7.46], [8.83, 5.758, 13.272], [7.481, 7.308, 10.951], [0.916, 9.347, 8.061], [9.395, 3.333, 14.596], [5.754, 2.522, 9.936], [6.664, 7.938, 12.179], [6.688, 1.162, 6.573], [1.896, 5.523, 11.327], [2.917, 7.122, 7.669], [4.754, 4.141, 15.926], [3.712, 0.081, 22.483], [1.271, 8.606, 16.941], [0.447, 5.973, 18.775], [6.792, 0.408, 26.589], [7.805, 3.016, 20.684], [1.255, 2.474, 19.613], [8.722, 6.184, 24.949], [4.152, 7.791, 20.543], [2.28, 5.774, 16.982], [9.986, 4.144, 24.207], [3.721, 8.343, 17.885], [10.351, 9.118, 20.456], [0.106, 5.433, 16.805], [6.623, 6.769, 20.34], [2.652, 1.814, 21.029], [5.363, 6.902, 22.054], [0.193, 2.499, 23.239], [5.319, 5.984, 25.458], [9.164, 7.702, 22.856], [5.629, 2.393, 23.557], [6.516, 8.581, 22.629], [3.632, 9.575, 25.417], [7.066, 10.281, 21.672], [10.324, 6.102, 23.561], [7.658, 7.762, 24.242], [3.979, 2.673, 22.369], [1.316, 1.046, 16.92], [9.144, 8.125, 19.283], [6.704, 4.985, 26.432], [4.084, 2.656, 19.632], [0.424, 7.685, 24.713], [5.552, 10.026, 25.398], [2.901, 9.032, 21.476], [9.079, 10.078, 21.773], [7.466, 2.85, 24.499], [3.686, 7.847, 23.067], [6.45, 1.701, 21.687], [1.687, 8.306, 19.725], [2.044, 2.647, 24.333], [10.102, 5.702, 21.464], [2.796, 0.719, 24.161], [6.117, 8.055, 25.569], [0.736, 6.442, 15.074], [2.54, 6.667, 18.765], [6.28, 6.232, 23.703], [6.437, 0.44, 23.781], [4.678, 4.271, 24.435], [6.432, 4.297, 21.397], [3.565, 6.715, 25.96], [2.994, 4.268, 23.369], [4.084, 5.35, 21.862], [2.306, 10.046, 18.078], [8.6, 9.441, 24.86], [9.944, 0.976, 24.304], [1.546, 3.652, 21.947], [8.956, 2.571, 26.538], [6.771, 5.977, 15.774], [1.892, 5.81, 23.926], [4.512, 1.461, 24.985], [0.638, 4.37, 20.248], [6.814, 8.051, 17.45], [8.234, 1.1, 25.419], [2.888, 0.064, 20.018], [10.235, 9.432, 23.646], [8.358, 4.227, 25.634], [9.402, 2.778, 21.782], [1.328, 0.985, 22.342], [9.185, 4.027, 19.448], [2.515, 7.843, 24.716], [1.51, 9.774, 24.465], [5.503, 7.9, 18.948], [4.853, 4.471, 20.096], [6.982, 0.445, 14.594], [1.009, 8.681, 22.098], [2.886, 3.077, 17.457], [6.16, 5.86, 13.534], [9.919, 7.321, 13.849], [0.222, 10.328, 18.933], [4.64, 5.974, 18.694], [8.896, 7.716, 15.793], [3.827, 0.737, 17.524], [6.127, 9.652, 19.968], [8.468, 5.964, 17.674], [7.121, 2.089, 16.712], [8.97, 4.31, 15.818], [8.544, 0.006, 16.888], [0.434, 3.346, 14.176], [6.386, 3.678, 18.822], [2.579, 4.892, 19.726], [6.801, 4.168, 16.829], [2.887, 7.45, 15.445], [3.153, 2.471, 14.905], [8.643, 6.161, 19.84], [1.263, 1.636, 14.922], [6.752, 1.467, 12.572], [9.798, 8.971, 17.353], [8.411, 0.05, 11.928], [9.833, 1.893, 18.142], [7.983, 1.334, 19.598], [4.634, 8.496, 12.561], [4.929, 7.575, 14.387], [5.804, 1.144, 18.619]]}, "structure_after_r2SCAN": {"cell_angstrom": [10.5, 10.5, 32.0], "elements": "Si O O Si Si Si Si O O Si Si O Si O O O O O O Si O O Si O O O O Si O Si O Si O O O O O O Si O O O Si O Si O Si Si O Si O Si Si O O Si O O O O O O O Si O Si O O O O O O O O O O Hf O O O O O O Hf Hf O Hf Hf Hf Hf O Hf O O Hf Hf Hf O O O O O O Hf Hf O O O O O O O Hf O O Hf O O O O O Hf O Hf O O O O O O O Hf O Hf O Hf Hf O O O Hf O Hf Hf O O La La In O O O O O O O O O O O O In La O In In La In O La O In O La", "tags": "111001111100101010001101100110101000101010111000011100101001101101110101111211211211111112111211211121221121112122111221211122121221121121112211111111111111111111111111111111", "positions_angstrom": [[8.135, 1.36, 15.889], [4.132, 4.289, 10.93], [4.391, 6.728, 11.675], [3.596, 3.694, 6.802], [5.059, 10.08, 8.622], [8.755, 4.682, 12.066], [3.448, 5.45, 11.823], [1.457, 10.673, 14.104], [9.474, 2.197, 15.331], [1.552, 9.836, 12.75], [6.963, 6.134, 8.389], [6.933, 4.547, 8.68], [9.376, 9.709, 11.171], [4.485, 0.013, 5.411], [7.677, 5.779, 11.335], [4.47, 0.942, 7.925], [2.062, 10.617, 11.426], [0.477, 1.61, 8.069], [4.698, 9.013, 7.474], [1.615, 8.083, 7.26], [5.557, 3.474, 13.421], [10.404, 5.928, 9.482], [4.222, 6.594, 6.754], [10.219, 4.319, 11.439], [7.934, 3.435, 11.059], [10.227, 4.294, 7.411], [6.672, 10.283, 8.788], [4.33, 3.876, 14.375], [4.61, 0.304, 12.23], [5.058, 1.201, 6.408], [8.449, 3.659, 13.415], [3.952, 9.093, 6.01], [10.07, 10.418, 9.902], [4.401, 7.62, 5.474], [2.312, 8.982, 6.051], [0.42, 6.954, 7.188], [2.522, 8.579, 13.001], [8.428, 6.353, 7.686], [4.294, 3.166, 9.818], [5.656, 6.439, 7.497], [0.025, 9.251, 12.37], [4.059, 3.789, 8.349], [3.57, 0.492, 10.991], [3.394, 1.902, 10.262], [7.243, 3.258, 9.619], [4.502, 2.638, 5.958], [7.608, 0.792, 7.889], [0.862, 3.185, 7.886], [8.03, 2.126, 8.761], [7.881, 7.736, 16.384], [0.94, 4.169, 17.112], [0.774, 4.884, 10.381], [9.959, 5.845, 7.927], [2.048, 3.235, 6.785], [8.896, 8.197, 10.793], [10.395, 0.1, 8.322], [6.785, 7.259, 9.534], [1.39, 3.783, 9.312], [3.802, 5.15, 6.153], [4.2, 9.837, 9.967], [3.551, 5.04, 13.429], [8.996, 0.065, 7.46], [9.081, 5.934, 13.226], [7.516, 7.368, 10.964], [0.916, 9.347, 8.061], [9.544, 3.749, 14.673], [5.805, 2.569, 9.975], [6.672, 8.061, 12.137], [6.688, 1.162, 6.573], [1.946, 5.613, 11.226], [2.917, 7.122, 7.669], [5.035, 4.626, 15.676], [4.114, 0.796, 22.546], [1.459, 9.145, 17.141], [0.758, 6.605, 18.803], [7.188, 1.176, 26.645], [8.224, 3.753, 20.768], [1.588, 3.178, 19.637], [9.118, 6.952, 25.004], [4.559, 8.581, 20.608], [2.525, 6.411, 16.951], [10.382, 4.912, 24.263], [3.957, 9.056, 17.915], [10.678, 9.74, 20.601], [0.419, 6.015, 16.855], [6.931, 7.529, 20.293], [3.0, 2.558, 21.09], [5.757, 7.66, 22.089], [0.614, 3.275, 23.323], [5.716, 6.752, 25.514], [9.564, 8.475, 22.903], [6.006, 3.16, 23.647], [6.933, 9.332, 22.651], [4.029, 10.344, 25.472], [7.443, 11.043, 21.719], [10.72, 6.875, 23.626], [8.055, 8.53, 24.298], [4.356, 3.376, 22.468], [1.562, 1.545, 16.965], [9.384, 8.785, 19.494], [7.101, 5.754, 26.488], [4.397, 3.402, 19.721], [0.821, 8.453, 24.768], [5.948, 10.795, 25.454], [3.281, 9.759, 21.552], [9.446, 10.858, 21.842], [7.862, 3.619, 24.555], [4.095, 8.576, 23.131], [6.879, 2.502, 21.787], [2.033, 8.955, 19.841], [2.44, 3.415, 24.389], [10.477, 6.444, 21.52], [3.193, 1.487, 24.217], [6.514, 8.823, 25.624], [0.756, 7.094, 15.153], [2.798, 7.353, 18.752], [6.671, 6.998, 23.742], [6.834, 1.208, 23.837], [5.074, 5.039, 24.491], [6.886, 5.138, 21.256], [3.962, 7.484, 26.016], [3.402, 5.047, 23.401], [4.507, 6.071, 21.89], [2.547, 10.664, 18.219], [8.997, 10.21, 24.916], [10.341, 1.744, 24.36], [1.975, 4.388, 21.982], [9.353, 3.339, 26.594], [7.043, 6.49, 15.808], [2.289, 6.578, 23.982], [4.909, 2.23, 25.041], [0.947, 5.06, 20.324], [7.009, 8.672, 17.355], [8.63, 1.868, 25.475], [3.192, 0.778, 20.109], [10.637, 10.211, 23.731], [8.755, 4.995, 25.689], [9.934, 3.643, 21.716], [1.724, 1.747, 22.442], [9.433, 4.819, 19.387], [2.912, 8.611, 24.772], [1.907, 10.542, 24.52], [5.796, 8.645, 18.954], [5.178, 5.245, 20.062], [7.273, 0.775, 14.707], [1.4, 9.426, 22.208], [3.12, 3.625, 17.487], [6.179, 6.124, 13.634], [9.862, 7.676, 13.807], [0.531, 10.959, 19.105], [4.897, 6.752, 18.709], [8.694, 8.587, 15.261], [4.062, 1.426, 17.67], [6.479, 10.406, 20.001], [9.116, 7.171, 17.361], [7.321, 2.506, 16.751], [9.116, 4.734, 15.908], [8.828, 0.464, 17.057], [0.571, 3.768, 14.211], [6.572, 4.396, 18.687], [2.896, 5.632, 19.792], [7.014, 4.602, 16.699], [2.905, 8.165, 15.441], [3.308, 2.821, 14.994], [8.914, 6.832, 19.892], [1.392, 2.025, 14.956], [6.824, 1.624, 12.668], [9.952, 9.315, 17.484], [8.317, 0.147, 11.831], [10.13, 2.441, 18.187], [8.307, 2.085, 19.679], [4.633, 8.652, 12.43], [4.927, 7.868, 14.322], [6.045, 1.872, 18.756]]}, "run_times": ["melt and quench of 2 cells with the learned potential PET-MAD, 64 runs (174 atoms): 2,218 to 4,965 s each on 4 vCPUs (AMD EPYC, Intel Xeon).", "r²SCAN relaxation, 128 runs (174 atoms): 149 to 1,180 s each on 16 vCPUs (AMD EPYC, Intel Xeon).", "HSE06 single point, 4 runs (174 atoms): 470 to 795 s each on 16 vCPUs (AMD EPYC, Intel Xeon)."]}